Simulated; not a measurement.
{"formula": "C24H24N2O2", "space_group": "P-1", "property": "band gap", "method": {"name": "HSE06, without phonons or spin–orbit coupling, but for the values that name the coupling", "program": "dft", "known_error": "In our tests on crystals of molecules or rare-gas atoms, HSE06's gap was 2 to 4.6 eV narrower than our G₀W₀'s and 3.8 narrower than one measured band gap, though 0.3 above one edge of absorption."}, "notes": ["Coordinates of k are in the reciprocal axes of the conventional cell."], "structure": {"cell": {"a": 5.167, "b": 9.64, "c": 9.692, "alpha": 98.15, "beta": 98.23, "gamma": 101.78}, "sites": [["C", "2i", 0.0312, 0.0777, 0.3901], ["C", "2i", 0.0783, 0.1575, 0.2715], ["C", "2i", 0.1192, 0.6495, 0.3571], ["C", "2i", 0.1225, 0.7217, 0.9087], ["C", "2i", 0.1411, 0.7324, 0.2513], ["C", "2i", 0.2176, 0.0105, 0.6067], ["C", "2i", 0.2481, 0.0876, 0.4976], ["C", "2i", 0.271, 0.5468, 0.3691], ["C", "2i", 0.3163, 0.7151, 0.1566], ["C", "2i", 0.3311, 0.8013, 0.0393], ["C", "2i", 0.4456, 0.5281, 0.2749], ["C", "2i", 0.4678, 0.6117, 0.1697], ["H", "2i", -0.0172, 0.6659, 0.4297], ["H", "2i", 0.0212, 0.8119, 0.2425], ["H", "2i", 0.0801, 0.2916, 0.0676], ["H", "2i", 0.155, 0.6137, 0.8774], ["H", "2i", 0.2545, 0.4818, 0.4513], ["H", "2i", 0.3096, 0.8166, 0.7542], ["H", "2i", 0.2917, 0.9074, 0.0724], ["H", "2i", 0.388, 0.0211, 0.6901], ["H", "2i", 0.4402, 0.1572, 0.4958], ["H", "2i", 0.3935, 0.4022, 0.9025], ["H", "2i", 0.4373, 0.5526, 0.7167], ["H", "2i", 0.4692, 0.182, 0.9897], ["O", "2i", 0.301, 0.1797, 0.2345], ["N", "2i", 0.1327, 0.7979, 0.7904]], "relaxed_in": "r²SCAN+rVV10", "starting_structure": "a measured one from the Crystallography Open Database"}, "values": {"band_gap_eV": 4.28, "gap_type": "indirect", "valence_top_at": "zone-boundary point k = (0, 0, 0.5)", "conduction_bottom_at": "zone-boundary point k = (0.5, 0, −0.5)", "least_direct_gap_eV": 4.33, "least_direct_gap_at": "zone-boundary point k = (0.5, 0, −0.5)", "band_gap_with_spin_orbit_eV": 4.28}, "ground_state": {"method": "r²SCAN+rVV10", "program": "dft", "energy_above_hull_meV_per_atom": 139, "band_gap_eV": 3.5, "magnetic_order": "none"}, "notes_on_the_results": {"notes": ["Spin–orbit coupling doesn't change the gap in r²SCAN on this structure, and so is taken not to change HSE06's.", "The remaining notes are on the crystal's structure and ground state.", "Its volume ends 5% smaller than in the measured structure from which it began. The calculation leaves out thermal and zero-point expansion."]}, "run_times": {"this_property": ["HSE06 single point with band energies (52 atoms, 12 k-points, bands at 5 k-points): 25 s on 16 vCPUs (AMD EPYC).", "r²SCAN single point, 2 runs (52 atoms): 6 s (20 k-points) and 16 s (84 k-points) on 16 vCPUs (AMD EPYC).", "r²SCAN single point with band energies, 3 runs (52 atoms, 20 k-points): from 7 s (bands at 15 k-points) to 13 s (bands at 70 k-points) on 16 vCPUs (AMD EPYC), summing to 29 s.", "r²SCAN+SOC single point with band energies (52 atoms, 20 k-points, with a search for the band edges over many further k-points): 19 s on 16 vCPUs (AMD EPYC).", "Together these used 25 vCPU-minutes.", "Of these, the runs added for a study of the band edges with spin–orbit coupling (methods run: r²SCAN, r²SCAN+SOC) used 19 vCPU-minutes.", "A calculation may also rest on runs that weren't added for it."]}}